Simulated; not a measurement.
{"formula": "Th2Se5", "space_group": "Pbcn", "property": "an insulator's quasiparticle gap, as photoemission measures it", "method": {"name": "G₀W₀, starting from the crystal as relaxed in r²SCAN", "program": "dft", "settings": {"start": "r²SCAN"}, "as_run": ["G₀W₀ from r²SCAN, by the DFT code, on the structure that r²SCAN relaxed in the DFT code, with the screening's full dependence on frequency and without spin–orbit coupling or phonons. G₀W₀'s gap includes the effect of the self-energy's off-diagonal terms."], "by_quantity": ["band gap, least direct gap: G₀W₀ from r²SCAN"], "in_general": "One step of many-body perturbation theory corrects a starting functional's band edges for screened exchange and correlation. Excitons, phonons and spin–orbit coupling, which usually lower absorption edges, are left out. Started from r²SCAN it averaged 0.1 eV above 24 simple solids' measured gaps, and started from HSE06 0.3, scattering by 0.2. Those tests extrapolated the basis, where this calculation takes the DFT code's correction for it, and their errors needn't hold where compact d or f levels form a band edge. None of these tests had the self-energy's off-diagonal terms. The DFT code calculates the quasiparticle levels. Our own scripts extrapolate them in k-points, apply the DFT code's correction for the incomplete basis and the effect of its off-diagonal terms, interpolate the corrections onto the crystal's denser bands, and for heavy atoms may estimate spin–orbit coupling from its effect in r²SCAN."}, "caution": "Some of these results are doubtful; see the notes after them.", "structure": {"cell": {"a": 8.029, "b": 10.722, "c": 8.041}, "sites": [["Th", "8d", 0.262, 0.1471, -0.0129], ["Se", "4c", 0, 0.7496, 0.25], ["Se", "8d", 0.11, 0.1021, 0.3596], ["Se", "8d", 0.1325, 0.3927, 0.1162]], "relaxed_in": "r²SCAN", "starting_structure": "a measured one from the Crystallography Open Database"}, "values": {"band_gap_by_G₀W₀_from_r²SCAN_in_eV": 1.46, "least_direct_gap_by_G₀W₀_from_r²SCAN_in_eV": 1.47, "excess_of_the_least_direct_gap_over_the_band_gap_by_G₀W₀_from_r²SCAN_in_eV": 0.02}, "notes_on_the_results": {"notes": ["G₀W₀ from r²SCAN, by the DFT code, on the structure that r²SCAN relaxed in the DFT code, with the screening's full dependence on frequency and without spin–orbit coupling or phonons. G₀W₀'s gap includes the effect of the self-energy's off-diagonal terms.", "Band gap by G₀W₀: 1.46 eV, indirect, from the zone-boundary point k = (0.5, 0.5, 0) to the zone-boundary point k = (0.5, 0, 0). At their nearest, the two edges' k-points lie 0.29 Å⁻¹ apart. The least direct gap is 1.47 eV, at the zone-boundary point k = (0.5, 0, 0). Other k-points, in another valley or along a flat band, lie so near an edge in energy that whether the gap is direct is too close to tell. Taken at face value, the valence band is 0.02 eV lower at the zone-boundary point k = (0.5, 0, 0) than at the zone-boundary point k = (0.5, 0.5, 0). Here k is in the reciprocal axes of the conventional cell.", "In r²SCAN, G₀W₀'s two edge states lie 1.03 eV apart. The quasiparticles' weights Z are 0.75 at the top and 0.75 at the bottom.", "Convergence: 8 k-points, with the screening and the empty bands cut off at 100 eV, give an unconverged 1.48 eV between the two states that form the edges once the basis is corrected, but before the bands mix. Extrapolating the mesh, from 4 and 8 points, changes that by +0.06 eV. The DFT code's own correction for the incomplete basis, taken from two further runs on that finer mesh, one without it and one with it and with the program's own choice of bands and screening cutoff, changes it by −0.05 eV. The self-energy's off-diagonal terms, which let the bands mix, are from one more run on that mesh, with more bands, and change the gap by −0.03 eV. An edge lies between the mesh's points, where the correction is interpolated. The numerical error is about ±0.26 eV, mostly from the basis. That error's share from the basis isn't measured for this crystal, but is taken as 40% of the correction, and at least 0.25 eV. That of the mixing is taken as 2% of the gap.", "r²SCAN can mix the empty f levels of Th with the d levels, which the off-diagonal terms can undo. The weights Z, the gaps between the same states and any remark on the bands' order are for the states before they mix. The compact f levels of Th converge very slowly with the basis in GW, so where they form a band edge, the gap rests on the DFT code's correction for that basis, and may be off by a few tenths of an eV. Spin–orbit coupling changes r²SCAN's gap by under 0.02 eV.", "The self-energy's off-diagonal terms, which G₀W₀ usually leaves out, are included here. They change its band gap by −0.03 eV, and that figure may be off by an amount that isn't measured for this crystal. But for Th their effect is less sure, and may be overstated."], "on_the_method": {"caveats": ["r²SCAN can mix the empty f levels of Th with the d levels, which the off-diagonal terms can undo. The weights Z, the gaps between the same states and any remark on the bands' order are for the states before they mix. The compact f levels of Th converge very slowly with the basis in GW, so where they form a band edge, the gap rests on the DFT code's correction for that basis, and may be off by a few tenths of an eV.", "The self-energy's off-diagonal terms, which G₀W₀ usually leaves out, are included here. They change its band gap by −0.03 eV, and that figure may be off by an amount that isn't measured for this crystal. But for Th their effect is less sure, and may be overstated.", "An edge lies between the mesh's points, where the correction is interpolated. The numerical error is about ±0.26 eV, mostly from the basis. That error's share from the basis isn't measured for this crystal, but is taken as 40% of the correction, and at least 0.25 eV. That of the mixing is taken as 2% of the gap."], "uncertainty_of_the_calculation": {"band gap": "0.26 eV"}}}, "run_times": {"this_calculation": ["G₀W₀@r²SCAN quasiparticle energies with their ground state, 2 runs (28 atoms, 1,780 bands, 100 eV screening cutoff): 78 s (4 k-points) and 2.1 min (8 k-points) on 16 vCPUs (AMD EPYC).", "G₀W₀@r²SCAN quasiparticle energies without the basis correction, with their ground state (28 atoms, 8 k-points, 1,780 bands, 100 eV screening cutoff): 2.5 min on 16 vCPUs (Intel Xeon).", "G₀W₀@r²SCAN quasiparticle energies with the basis correction, with their ground state (28 atoms, 8 k-points, 1,205 bands, 101 eV screening cutoff): 2.1 min on 16 vCPUs (Intel Xeon).", "G₀W₀@r²SCAN quasiparticle energies with the basis correction and off-diagonal terms, with their ground state (28 atoms, 8 k-points, 1,401 bands, 101 eV screening cutoff): 9.9 min on 16 vCPUs (Intel Xeon).", "r²SCAN single point with band energies, 2 runs (28 atoms, 3×3×3 k-mesh): 35 s (bands at 1 k-point) and 37 s (bands at 3 k-points) on 4 vCPUs (Intel Xeon).", "r²SCAN+SOC single point with band energies (28 atoms, 3×3×3 k-mesh, with a search for the band edges over many further k-points): 4.6 min on 16 vCPUs (Intel Xeon).", "Together these used 6.1 vCPU-hours."]}}